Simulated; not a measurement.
{"material": "amorphous As₃₅Sb₃₁Se₂₁Te₁₃", "nominal_atomic_percent": {"As": 35.0, "Sb": 31.0, "Se": 21.0, "Te": 13.0}, "how_its_cells_were_made": "A learned potential (a NEP) cooled 6 melts of about 100 atoms (starting temperature 1200 K) at 0.7 K/ps, under 0.3 GPa, and another, PET-MAD, annealed them. VASP, in r²SCAN+rVV10 without spin, then relaxed each glass's atoms and volume at 0 K. The melts were cooled under a load, which was chosen to bring six trial glasses near their measured densities. So fast a quench leaves more disorder than a real glass has, and the composition may really crystallise or unmix.", "cell": "Number 3 of 6. One cell's values scatter about the glass's.", "atoms_in_the_cell": {"As": 35, "Sb": 31, "Se": 21, "Te": 13}, "structure": {"method": "A learned potential's quench, last relaxed in r²SCAN+rVV10 by our DFT code.", "cubic_cell_side_angstrom": 14.423, "positions_angstrom": {"As": [[1.89, 6.99, 14.0], [14.16, 1.07, 9.72], [2.45, 10.21, 1.74], [5.95, 1.51, 5.96], [5.13, 7.28, 0.74], [5.02, 0.83, 3.78], [12.6, 2.43, 6.71], [12.96, 8.64, 6.01], [2.56, 0.76, 11.39], [1.86, 10.89, 11.97], [3.91, 9.46, 11.96], [8.77, 7.69, 13.77], [0.5, 13.69, 11.27], [0.19, 1.22, 13.78], [2.24, 2.46, 13.22], [10.27, 1.62, 9.7], [14.1, 11.37, 8.63], [4.85, 14.19, 7.29], [14.23, 8.32, 13.71], [8.26, 9.89, 4.83], [10.92, 4.14, 7.3], [12.08, 0.57, 8.34], [3.46, 8.84, 14.32], [13.73, 5.14, 7.66], [13.57, 13.24, 5.89], [11.29, 3.9, 9.75], [1.76, 12.1, 9.79], [11.21, 7.81, 7.57], [0.22, 10.45, 0.53], [14.42, 8.93, 8.01], [2.56, 7.35, 11.59], [0.55, 8.88, 11.39], [11.86, 5.17, 13.65], [9.32, 5.15, 10.65], [7.51, 10.71, 1.13]], "Sb": [[6.27, 12.09, 6.2], [13.04, 7.09, 9.4], [6.27, 9.02, 2.83], [6.34, 7.0, 12.8], [13.77, 0.31, 3.61], [7.97, 9.96, 12.57], [3.18, 9.56, 5.64], [10.98, 8.91, 1.57], [10.41, 10.2, 8.64], [6.15, 4.17, 13.3], [9.82, 13.93, 6.24], [6.55, 8.35, 7.52], [2.84, 2.13, 2.89], [8.72, 3.26, 12.46], [2.75, 13.48, 5.03], [6.44, 2.69, 2.33], [10.68, 7.01, 12.04], [11.16, 1.05, 1.12], [12.77, 6.64, 1.42], [6.74, 0.0, 9.22], [9.31, 11.53, 3.04], [2.17, 1.73, 8.36], [5.91, 12.77, 1.56], [6.56, 5.29, 4.84], [14.33, 6.39, 5.35], [1.73, 4.61, 8.76], [6.66, 4.73, 8.78], [9.96, 7.96, 4.18], [13.25, 2.58, 11.84], [4.88, 14.31, 12.67], [9.21, 13.63, 12.24]], "Se": [[8.16, 13.74, 4.13], [4.16, 12.26, 14.09], [8.17, 3.31, 4.21], [4.65, 11.51, 4.04], [2.27, 8.28, 3.05], [1.9, 13.89, 2.61], [5.77, 12.66, 10.85], [3.91, 1.64, 0.53], [8.67, 8.93, 10.1], [5.26, 6.88, 9.25], [0.88, 11.59, 5.43], [2.06, 7.94, 7.61], [12.43, 13.33, 1.88], [4.62, 4.47, 2.78], [1.33, 1.34, 5.9], [4.95, 7.64, 5.49], [11.45, 0.25, 13.02], [10.12, 11.34, 13.06], [8.19, 6.17, 6.83], [8.31, 12.54, 8.32], [9.91, 4.15, 0.19]], "Te": [[7.97, 6.7, 2.56], [13.51, 2.74, 1.21], [4.65, 3.63, 6.82], [5.04, 3.21, 10.9], [0.75, 4.67, 11.38], [7.74, 0.16, 0.06], [11.21, 1.55, 4.6], [12.43, 10.96, 10.61], [4.57, 10.64, 8.04], [8.84, 2.4, 7.63], [12.19, 5.2, 3.89], [11.48, 11.63, 5.62], [13.38, 9.86, 2.73]]}}, "density": {"method": "The volume that VASP's r²SCAN+rVV10 gave after the learned potential's quench.", "known_error": "It was about 4% under the measured density in 32 chalcogenide glasses and films.", "g_per_cm3": 5.38}, "thermal_conductivity": {"method": "Calculated by the harmonic theory of Allen and Feldman, in r²SCAN+rVV10 without spin, by our plane-wave PAW DFT code. That relaxed the cell's atoms again at its volume, to 0.003 eV/Å, and found its force constants by perturbation theory, at 300 eV and Γ. They were interpolated to 4×4×4 wavevectors, with the long-ranged forces of the Born charges. A mode's diffusivity sums its couplings to the others by the heat flux, and we gave that sum's delta function a Gaussian's standard deviation of 0.35 meV, which is four spacings of the lower half of the modes. The modes have Bose–Einstein statistics, and the structure is frozen at every temperature. Anharmonicity, the long free paths of sound waves, any electrons' heat and a film's interfaces are left out.", "known_error": "It usually reads low, and it failed its check on changes. For about 35 chalcogenide glasses and films at room temperature, it gave a median of about 0.75 of the measured value, and 0.6 to 1.15 for eight in ten. Most bulk selenides read about 0.7, as did Ge₂Sb₂Te₅, the best-measured film, while one laboratory's films and two Te-rich glasses mostly read high. It followed the changes among bulk Ge–Ga–Se glasses, but among like tellurides it did worse than assuming none. Other temperatures are unchecked, and many such glasses soften or crystallise below 600 K.", "at_300_k_w_per_m_k": 0.173, "along_x_y_and_z_at_300_k_w_per_m_k": [0.174, 0.165, 0.18], "by_temperature_w_per_m_k": {"100 K": 0.158, "150 K": 0.167, "200 K": 0.17, "250 K": 0.172, "300 K": 0.173, "400 K": 0.174, "500 K": 0.174, "600 K": 0.175}}, "dielectric_response": {"method": "Perturbation theory in r²SCAN+rVV10 by our DFT code, on one shifted k-point, with the ions' part from the harmonic modes at Γ. One soft mode can dominate that part in a cell.", "known_error": "These weren't checked against measurements, and defect levels in a quenched cell's gap can inflate them. In 99 chalcogenide cells the electronic constant was a median 6% above that of a method in VASP, and the static one 9%. In this cell, the program warned that the k-points may be too few for this response.", "electronic_dielectric_constant": 18.0, "static_dielectric_constant": 36.7, "mean_born_charges_e": {"As": -0.15, "Sb": 2.86, "Se": -2.75, "Te": -1.96}}, "run_times": ["r²SCAN+rVV10 relaxation, perturbation theory with a field and Allen–Feldman sums in our DFT code (100 atoms): 1,158 s on 16 vCPUs (AMD EPYC)."]}